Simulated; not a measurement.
{"formula": "Ta2Ru3Zn", "space_group": "P4/mmm", "property": "Mössbauer parameters", "of": {"nucleus": "99Ru"}, "method": {"name": "r²SCAN", "program": "dft", "known_error": "In our tests its isomer shifts missed 11 measured ones by 0.06 mm/s on average, of a range of 1.9."}, "notes": ["The parameters are for atoms at rest. Velocities are for the γ ray of 89.4 keV. The coupling is eQVzz, for the excited level's tabulated quadrupole moment Q of +231 mb (Stone, IAEA, INDC(NDS)-0833, 2021). A site's number counts its element's sites in the structure's order.", "The isomer shift is against Ru metal, from the density at the nucleus by a straight line that is fitted to the measured shifts of 11 sites. Four of those are complex ions, which we calculated in salts of our own choice. We haven't compared this nucleus's calculated couplings with measured ones.", "Spin–orbit coupling is left out, which can move the gradients at and beside Ta. In our tests it moved some heavy elements' by next to nothing, and Bi's in Bi₂Se₃ by over half."], "structure": {"cell": {"a": 3.148, "c": 9.09}, "sites": [["Ta", "2g", 0, 0, 0.1808], ["Ru", "1c", 0.5, 0.5, 0], ["Ru", "2h", 0.5, 0.5, 0.3337], ["Zn", "1b", 0, 0, 0.5]], "relaxed_in": "r²SCAN", "starting_structure": "a calculated one from the Alexandria database"}, "values": {"sites": {"Ru1": {"isomer_shift_mm_per_s": -0.05, "quadrupole_coupling_mm_per_s": -0.32, "Vzz_1e21_V_per_m2": -4.16, "asymmetry": 0, "Vzz_axis": "along c (towards a neighbouring Ru)"}, "Ru2": {"isomer_shift_mm_per_s": -0.24, "quadrupole_coupling_mm_per_s": -0.46, "Vzz_1e21_V_per_m2": -5.9, "asymmetry": 0, "Vzz_axis": "along c"}}, "mean_isomer_shift_mm_per_s": -0.18}, "ground_state": {"method": "r²SCAN", "program": "dft", "energy_above_hull_meV_per_atom": 0, "magnetic_order": "none"}, "notes_on_the_results": {"notes": ["By Löwdin's projections, Ru1's d orbitals hold 7.33 electrons, and dxy + dx²−y² − (dxz + dyz)/2 − dz² is +0.04, with z along the axis of Vzz; Ru2's d orbitals hold 7.53 electrons, and dxy + dx²−y² − (dxz + dyz)/2 − dz² is −0.06, with z along the axis of Vzz. These counts move charge from anions to cations, so they compare only between sites with like neighbours, and to about 0.03 electron. A positive imbalance makes Vzz more positive, but uneven p orbitals, which aren't counted, often outweigh it."]}, "run_times": {"this_property": ["r²SCAN single point with electric field gradients (6 atoms, 4,332 k-points): 11 s on 16 vCPUs (AMD EPYC).", "r²SCAN single point with electric field gradients (6 atoms, 1,960 k-points): 17 s on 4 vCPUs (AMD EPYC).", "r²SCAN single point (6 atoms, 968 k-points): 14 s on 4 vCPUs (AMD EPYC).", "Together these used 5.0 vCPU-minutes."]}}